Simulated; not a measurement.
{"material": "amorphous Be₂Y₂O₅ on 4H-SiC", "family": "amorphous insulators on GaN and silicon carbide", "design": {"channel": "4H-SiC", "host": "Y", "guest": "Be", "share": 0.5, "nitrogen": 0}, "what": "one cell of amorphous Be₂Y₂O₅", "formula": "Be26Y26O65", "method": "Quenched from the melt with the learned potential PET-MAD, which also gave the vibrations, and relaxed with its cell in r²SCAN (our DFT code). The gap with vibrations is from one snapshot, so its difference from the gap at rest is noisy. A gap is at Γ. It passes over one filled level for every 20 anions, and up to as many empty ones that are spread over fewer than ten atoms. The optical permittivity is from r²SCAN in VASP.", "check_against_measurements": {"summary": "Barriers for holes were compared with 18 photoemission values from three groups, mostly of simple oxides on GaN. A change of insulator within one group's values was 0.63 eV off, against 1.03 eV for predicting no change, but among the metal oxides alone it was hardly better than predicting no change. Barriers for electrons failed the same check (1.6 eV off, no better than no change), and oxynitrides, the interface's own dipole and the other properties are unchecked.", "properties": {"barrier for holes": {"bar": "missed, with an error in a change of 0.63 eV, where 0.5 was allowed and predicting no change gives 1.03", "least_change_taken_as_resolved": "0.65 eV"}}, "failed": {"barrier for electrons": "an error in a change of 1.63 eV, against a bar of 0.50 and 1.60 for predicting no change"}}, "known_limit": "Against 12 measured cases on GaN and SiC, ten of this method's conduction edges were within about 0.8 eV, as often high as low. MgO's was about 3 eV too low, and that of an oxide of Al and Ti 1.5 eV too high. So a change in the barrier for electrons between insulators was no better than predicting none.", "caveats": ["By our own rule, a cell is partly crystallised if its cations' strongest Bragg peak is over half a perfect crystal's. Glassy ones have 0.15 to 0.4 of it, and some lie between.", "The hybrid's gaps of these glasses can miss those of real films by about 2 eV either way. Silica's is 9.9 eV against a measured 8.9 (Afanas'ev and Stesmans, 2000), and MgO's barriers on GaN are 2.3 eV for holes and 0.1 for electrons, against a measured 1.2 and 2.8 (Supardan and colleagues, 2019)."], "quench_ps": 15.0, "partly_crystallised": false, "density_g_cm3": 4.346, "optical_permittivity_zz": 3.482, "gap_ev": {"r2scan": 4.831, "hse06": 5.873, "dielectric_dependent_pbe0": 6.961, "dielectric_dependent_pbe0_with_vibrations": 6.685}, "cations": {"Be": {"anions_around": 3.577, "median_bond_angstrom": 1.605}, "Y": {"anions_around": 6.885, "median_bond_angstrom": 2.321}}, "largest_force_left_ev_angstrom": 0.036, "structure_from_learned_potential": {"lattice_angstrom": [[11.131, 0.0, 0.0], [0.0, 11.131, 0.0], [0.0, 0.0, 11.131]], "sites_fractional": [["O", 0.643, 0.0455, 0.4488], ["Be", 0.3332, 0.8109, 0.3527], ["O", 0.5925, 0.7108, 0.2406], ["O", 0.8074, 0.2504, 0.7578], ["Be", 0.8832, 0.4247, 0.0631], ["O", 0.6321, 0.9753, 0.939], ["Be", 0.8805, 0.1558, 0.8274], ["Y", 0.5672, 0.5704, 0.6909], ["O", 0.4638, 0.0931, 0.0918], ["Be", 0.3488, 0.9044, 0.5778], ["Y", 0.7637, 0.4722, 0.5046], ["O", 0.5662, 0.7097, 0.8293], ["O", 0.26, 0.8356, 0.2303], ["Y", 0.8251, 0.1112, 0.3418], ["O", 0.1138, 0.682, 0.5383], ["O", 0.7323, 0.8685, 0.6064], ["O", 0.7546, 0.7188, 0.043], ["O", 0.2536, 0.557, 0.9084], ["Y", 0.5242, 0.0812, 0.283], ["Be", 0.1443, 0.8184, 0.5382], ["O", 0.1144, 0.6459, 0.0634], ["O", 0.2177, 0.8204, 0.7654], ["O", 0.8891, 0.5769, 0.3984], ["O", 0.092, 0.3568, 0.4605], ["O", 0.3665, 0.5976, 0.6242], ["Be", 0.8981, 0.5669, 0.7008], ["Y", 0.2859, 0.1367, 0.0142], ["Y", 0.2387, 0.4608, 0.1243], ["Be", 0.2774, 0.8817, 0.8826], ["Be", 0.0033, 0.0042, 0.5138], ["O", 0.6027, 0.3913, 0.5666], ["Y", 0.5559, 0.6688, 0.0197], ["O", 0.8341, 0.0971, 0.9467], ["Be", 0.548, 0.8493, 0.2099], ["Y", 0.4903, 0.5593, 0.3167], ["O", 0.6471, 0.071, 0.6747], ["O", 0.8531, 0.4514, 0.9293], ["Be", 0.7513, 0.0068, 0.5898], ["O", 0.2152, 0.4237, 0.6803], ["Y", 0.2858, 0.3722, 0.8581], ["O", 0.3406, 0.0206, 0.6476], ["O", 0.1034, 0.1229, 0.5129], ["O", 0.3282, 0.4353, 0.2919], ["Y", 0.5735, 0.8888, 0.7525], ["O", 0.8711, 0.0639, 0.5377], ["Y", 0.9578, 0.3979, 0.3046], ["O", 0.9042, 0.4321, 0.6737], ["Be", 0.2479, 0.6587, 0.0033], ["O", 0.3678, 0.6302, 0.115], ["Be", 0.824, 0.3885, 0.785], ["Be", 0.3527, 0.4532, 0.6387], ["O", 0.6873, 0.447, 0.7922], ["O", 0.6744, 0.2137, 0.2375], ["O", 0.2756, 0.7944, 0.9939], ["O", 0.444, 0.4106, 0.7452], ["Y", 0.2054, 0.5261, 0.4419], ["Be", 0.1197, 0.232, 0.4025], ["O", 0.3552, 0.6769, 0.4021], ["O", 0.3646, 0.3825, 0.5099], ["O", 0.4626, 0.8231, 0.5868], ["O", 0.9989, 0.1255, 0.7661], ["O", 0.9596, 0.8517, 0.951], ["Be", 0.5785, 0.0997, 0.5578], ["Y", 0.1854, 0.0172, 0.3355], ["O", 0.9066, 0.9963, 0.1871], ["O", 0.1805, 0.9891, 0.9235], ["O", 0.3152, 0.1822, 0.8072], ["Y", 0.2808, 0.2055, 0.5941], ["Y", 0.0015, 0.166, 0.0947], ["O", 0.1649, 0.0541, 0.147], ["Be", 0.4999, 0.3224, 0.5026], ["Be", 0.9283, 0.873, 0.2878], ["Be", 0.6393, 0.3263, 0.314], ["O", 0.4833, 0.1959, 0.5688], ["O", 0.6538, 0.9473, 0.2137], ["O", 0.8378, 0.2965, 0.4384], ["Y", 0.9041, 0.7476, 0.5259], ["O", 0.6182, 0.2138, 0.9183], ["O", 0.9178, 0.539, 0.1367], ["Be", 0.3589, 0.3208, 0.3669], ["Y", 0.5613, 0.2948, 0.0751], ["Be", 0.7119, 0.4639, 0.9257], ["Y", 0.7869, 0.6509, 0.2416], ["O", 0.4079, 0.9635, 0.874], ["O", 0.0367, 0.8918, 0.5982], ["O", 0.1472, 0.2908, 0.0228], ["Y", 0.9546, 0.2466, 0.6037], ["O", 0.1092, 0.5317, 0.2684], ["O", 0.6753, 0.4617, 0.3091], ["O", 0.9872, 0.6423, 0.7736], ["O", 0.6255, 0.4796, 0.0294], ["O", 0.4778, 0.8486, 0.0858], ["O", 0.505, 0.2971, 0.3543], ["O", 0.5682, 0.6369, 0.4926], ["Be", 0.3484, 0.7854, 0.1204], ["Be", 0.0405, 0.6275, 0.1869], ["Be", 0.3522, 0.0527, 0.7797], ["Y", 0.6215, 0.8323, 0.4379], ["O", 0.9737, 0.7593, 0.2073], ["O", 0.256, 0.8786, 0.4736], ["O", 0.8103, 0.815, 0.3635], ["O", 0.3785, 0.3354, 0.0373], ["O", 0.7916, 0.6249, 0.6327], ["O", 0.4593, 0.893, 0.3304], ["O", 0.0107, 0.9404, 0.3822], ["Be", 0.4968, 0.9722, 0.0046], ["Be", 0.4261, 0.6876, 0.5284], ["O", 0.0303, 0.2003, 0.2951], ["Y", 0.9314, 0.6546, 0.9623], ["Be", 0.6935, 0.1017, 0.9271], ["Y", 0.0501, 0.9375, 0.7921], ["Y", 0.1856, 0.6326, 0.7314], ["Y", 0.5978, 0.2717, 0.7335], ["Y", 0.7867, 0.9165, 0.0553], ["Y", 0.1131, 0.8665, 0.0891], ["O", 0.8864, 0.3125, 0.1356], ["O", 0.275, 0.2007, 0.3783]]}, "structure_after_r2scan": {"lattice_angstrom": [[11.071, -0.178, 0.098], [-0.178, 10.982, -0.095], [0.098, -0.095, 11.274]], "sites_fractional": [["O", 0.6428, 0.0459, 0.449], ["Be", 0.3329, 0.8115, 0.3517], ["O", 0.5874, 0.7063, 0.2429], ["O", 0.8108, 0.246, 0.7574], ["Be", 0.885, 0.4203, 0.0591], ["O", 0.6367, 0.978, 0.9371], ["Be", 0.8906, 0.1605, 0.8267], ["Y", 0.5683, 0.5693, 0.6902], ["O", 0.4709, 0.0935, 0.0938], ["Be", 0.3433, 0.9074, 0.5795], ["Y", 0.7692, 0.468, 0.5069], ["O", 0.5657, 0.7081, 0.8308], ["O", 0.2604, 0.8341, 0.2305], ["Y", 0.8266, 0.106, 0.3442], ["O", 0.1088, 0.6824, 0.5389], ["O", 0.7286, 0.869, 0.6055], ["O", 0.7527, 0.7196, 0.0458], ["O", 0.2488, 0.558, 0.9001], ["Y", 0.5261, 0.0815, 0.2856], ["Be", 0.1409, 0.8207, 0.5381], ["O", 0.1111, 0.6467, 0.0582], ["O", 0.2136, 0.8161, 0.7716], ["O", 0.8882, 0.5797, 0.3966], ["O", 0.089, 0.3625, 0.4545], ["O", 0.3543, 0.5967, 0.6223], ["Be", 0.8925, 0.5728, 0.7013], ["Y", 0.2965, 0.1385, 0.0162], ["Y", 0.2439, 0.4608, 0.1248], ["Be", 0.2779, 0.8826, 0.8834], ["Be", 0.0018, 0.0068, 0.5161], ["O", 0.6043, 0.387, 0.5701], ["Y", 0.5536, 0.6645, 0.019], ["O", 0.8439, 0.0991, 0.9447], ["Be", 0.5486, 0.8474, 0.2109], ["Y", 0.4945, 0.5514, 0.3302], ["O", 0.64, 0.0728, 0.6732], ["O", 0.8539, 0.4457, 0.9273], ["Be", 0.7484, 0.0091, 0.5917], ["O", 0.2126, 0.398, 0.6811], ["Y", 0.2811, 0.3699, 0.8592], ["O", 0.3207, 0.0193, 0.656], ["O", 0.1, 0.1269, 0.5098], ["O", 0.3281, 0.4341, 0.2921], ["Y", 0.5733, 0.8877, 0.7543], ["O", 0.87, 0.0651, 0.54], ["Y", 0.9563, 0.3968, 0.3007], ["O", 0.9026, 0.4363, 0.6726], ["Be", 0.2459, 0.6591, 0.9983], ["O", 0.3607, 0.631, 0.1033], ["Be", 0.8226, 0.3862, 0.784], ["Be", 0.3464, 0.4506, 0.6369], ["O", 0.6859, 0.4454, 0.7939], ["O", 0.6801, 0.2129, 0.2413], ["O", 0.2762, 0.7989, 0.9946], ["O", 0.4402, 0.417, 0.7421], ["Y", 0.2013, 0.5332, 0.4348], ["Be", 0.1183, 0.2344, 0.4006], ["O", 0.3563, 0.6781, 0.403], ["O", 0.3679, 0.3838, 0.5081], ["O", 0.4567, 0.8281, 0.5891], ["O", 0.0097, 0.1322, 0.7631], ["O", 0.9607, 0.8549, 0.9538], ["Be", 0.5764, 0.0998, 0.5567], ["Y", 0.1832, 0.0163, 0.3345], ["O", 0.9119, 0.9917, 0.1878], ["O", 0.1845, 0.9951, 0.9213], ["O", 0.3467, 0.1876, 0.8119], ["Y", 0.2762, 0.2047, 0.595], ["Y", 0.0078, 0.1621, 0.0932], ["O", 0.1725, 0.0551, 0.1482], ["Be", 0.4996, 0.3192, 0.5036], ["Be", 0.9272, 0.8714, 0.2856], ["Be", 0.6424, 0.3246, 0.3163], ["O", 0.4775, 0.1904, 0.5642], ["O", 0.6565, 0.9482, 0.2151], ["O", 0.8389, 0.2939, 0.4381], ["Y", 0.8993, 0.7533, 0.5208], ["O", 0.6291, 0.2203, 0.9225], ["O", 0.9147, 0.5373, 0.135], ["Be", 0.3576, 0.321, 0.3692], ["Y", 0.5666, 0.2941, 0.0813], ["Be", 0.7124, 0.4576, 0.926], ["Y", 0.7839, 0.6474, 0.2407], ["O", 0.4115, 0.9625, 0.8726], ["O", 0.0362, 0.8956, 0.5995], ["O", 0.1542, 0.289, 0.0193], ["Y", 0.957, 0.2507, 0.6043], ["O", 0.1092, 0.5337, 0.2623], ["O", 0.68, 0.4615, 0.3112], ["O", 0.9812, 0.6474, 0.7766], ["O", 0.6303, 0.4798, 0.0322], ["O", 0.4821, 0.8477, 0.0865], ["O", 0.5055, 0.2975, 0.3544], ["O", 0.5633, 0.638, 0.498], ["Be", 0.3476, 0.7862, 0.1182], ["Be", 0.0385, 0.6255, 0.1811], ["Be", 0.3551, 0.0527, 0.7824], ["Y", 0.6175, 0.8333, 0.4372], ["O", 0.9741, 0.7575, 0.2068], ["O", 0.2546, 0.881, 0.4724], ["O", 0.805, 0.8153, 0.3607], ["O", 0.3859, 0.3379, 0.038], ["O", 0.7884, 0.6267, 0.632], ["O", 0.4594, 0.8934, 0.3298], ["O", 0.0064, 0.937, 0.3858], ["Be", 0.503, 0.9722, 0.006], ["Be", 0.4209, 0.6889, 0.5321], ["O", 0.0301, 0.199, 0.2936], ["Y", 0.9282, 0.6551, 0.9637], ["Be", 0.703, 0.1067, 0.9254], ["Y", 0.0523, 0.9389, 0.7931], ["Y", 0.1787, 0.6301, 0.73], ["Y", 0.5831, 0.2698, 0.7407], ["Y", 0.7864, 0.9185, 0.0554], ["Y", 0.1133, 0.8663, 0.0881], ["O", 0.8935, 0.3084, 0.1305], ["O", 0.2726, 0.2006, 0.3783]]}, "run_times": ["r²SCAN and HSE06 on the channel's crystal in our DFT code (8 atoms): 8 s on 16 vCPUs (Intel Xeon).", "melt, quench and vibrations of the glass with PET-MAD, 6 runs (117 atoms): 1,626 to 2,444 s each on 4 vCPUs (AMD EPYC).", "r²SCAN relaxation of the glass in our DFT code, 6 runs (117 atoms): 111 to 686 s each on 16 vCPUs (AMD EPYC, Intel Xeon).", "levels of the glass in our DFT code, once with HSE06 and twice with dielectric-dependent PBE0, 6 runs (117 atoms): 167 to 436 s each on 16 vCPUs (AMD EPYC, Intel Xeon).", "melt and quench of the insulator on the channel with PET-MAD, 10 runs (288 atoms): 815 to 1,579 s each on 16 vCPUs (AMD EPYC, Intel Xeon).", "r²SCAN relaxation of the stack in our DFT code, 10 runs (384 atoms): 154 to 683 s each on 16 vCPUs (AMD EPYC, Intel Xeon)."]}